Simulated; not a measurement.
{"formula": "La2HBr3", "space_group": "C2/m", "property": "Bader charges", "method": {"name": "r²SCAN+rVV10, with Bader's analysis of the density", "program": "our DFT code", "known_error": "In our tests on over 100 crystals, our DFT code's and VASP's mean charges of an element differed by 0.01 e in the median, and by about 0.3 e at most, in perchlorates, where our DFT code's match a calculation with all the electrons."}, "notes": ["Sites are numbered by element in the order of the structure's list, and are given only where an element's atoms differ by 0.05 e or more.", "A Bader charge is not an oxidation state: in a salt it's usually smaller, and in an alloy it also counts how the atoms share the space.", "Our own script averages the atoms' charges, and gives any maximum of the density on a bond between two like atoms of a non-metal or metalloid to those atoms.", "The remaining notes are on the crystal's structure and ground state.", "r²SCAN+rVV10 can choose the wrong magnetic order, or give one to a crystal that really has none."], "caution": "The crystal's structure or ground state is in some doubt; see the notes after the results.", "values": {"mean_charges_e": {"La": 1.51, "H": -0.84, "Br": -0.73}, "charges_of_unlike_sites_e": {"La1": 1.46, "La2": 1.57, "Br1": -0.72, "Br2": -0.77, "Br3": -0.7}, "mean_basin_volumes_Å3": {"La": 25.5, "H": 11.3, "Br": 35.7}}, "structure": {"cell": {"a": 16.972, "b": 4.109, "c": 11.086, "beta": 118.08}, "sites": [["La", "4i", 0.1005, 0, 0.4652], ["La", "4i", 0.3623, 0, 0.2084], ["H", "4i", 0.0643, 0, 0.6519], ["Br", "4i", 0.1563, 0, 0.0075], ["Br", "4i", 0.2575, 0, 0.3701], ["Br", "4i", 0.4515, 0, 0.762]], "relaxed_in": "r²SCAN+rVV10", "starting_structure": "a calculated one from the Alexandria database"}, "ground_state": {"method": "r²SCAN+rVV10", "program": "our DFT code", "energy_above_hull_meV_per_atom": 53, "magnetic_order": "antiferromagnetic"}, "notes_on_the_results": {"notes": ["The remaining notes are on the crystal's structure and ground state.", "Against the structure on which the magnetic orders were first compared, the lowest one's relaxation strains the crystal by up to 1.2% and shifts atoms by up to 0.10 Å.", "In r²SCAN+rVV10, a gap as narrow as this crystal's is often half the real one, or less."]}, "run_times": {"this_property": ["Our DFT code, r²SCAN+rVV10 single point with Bader charges (24 atoms, 144 k-points, spin-polarised): 5.4 min on 16 vCPUs (Intel Xeon)."]}}